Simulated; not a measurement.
{"material": "amorphous Ge₃₂S₃₉Te₂₉", "family": "selector and phase-change alloys", "design": {"base": "Ge", "second": "Te", "second_percent": 29, "third": "S", "third_percent": 39, "fourth": null, "fourth_percent": 0}, "nominal_atomic_percent": {"Ge": 32.0, "S": 39.0, "Te": 29.0}, "method": "One cell of this glass, which learned potentials quenched from the melt and DFT then relaxed. One cell's values scatter about the glass's. The melts were cooled under a load, which was chosen to bring six trial glasses near their measured densities. So fast a quench leaves more disorder than a real glass has, and the composition may really crystallise or unmix. VASP then calculated the cells in r²SCAN+rVV10 at one k-point, without spin. A cell counts as relaxed if no force is over 0.15 eV/Å. A learned potential proposes how the ions follow a strain or a field, and directions in which it slides are pinned. That can leave one cell's modulus a fifth too high. The moduli are Voigt's averages, an upper bound. Neighbours are counted within 0.4 Å of the sum of their covalent radii but not across four-membered rings, and their means are over the atoms. The mean bond length averages each kind of bond's median. The formation energy is from the elements' crystals and molecules, whose runs had their own cutoff and k-meshes, with no correction. The electrons' responses are plain r²SCAN's. The spectrum is of independent electrons on a finer mesh, with the empty bands raised by HSE06's shift. Tauc's line is fitted where α is 100,000 to 400,000 per cm. The index is at 1550 nm, from that spectrum alone. The index leaves out the defects' absorption, below the Tauc gap or under 0.25 eV in r²SCAN. A nearly gapless cell's index can be a fifth from the others'.", "check_against_measurements": {"summary": "Against measurements on chalcogenide films and glasses, this method's mean error, and its root-mean-square error in a change, were: density 3% low and 4% (32 cases, and 1 with no value); Young's modulus 14% low and 20% (32 cases); index 7% high and 11% (18 cases); dielectric constant κ 4% high and 24% (8 cases, and 2 with no value); Tauc gap 22% low and 29% (27 cases). Over amorphous materials of all sorts, they were 1% high and 2% for 50 bond lengths, and 1% high and 13% for 53 coordination numbers. Between like materials the Tauc gap did no better than predicting no change. There were too few cases to judge dielectric constant κ. No formation energy or thermal conductivity was compared.", "properties": {"density": {"bar": "met", "least_change_taken_as_resolved": "10%"}, "Young's modulus": {"bar": "missed, with an error in a change of 20%, against a bar of 13% and 44% for predicting no change", "least_change_taken_as_resolved": "22%"}, "refractive index": {"bar": "missed, with an error in a change of 11%, against a bar of 3.5% and 22% for predicting no change", "least_change_taken_as_resolved": "13%"}, "mean bond length": {"bar": "missed, with an error in a change of 2.7% among films, against a bar of 2% and 22% for predicting no change", "least_change_taken_as_resolved": "4%"}, "mean coordination number": {"bar": "missed, with an error in a change of 13% (15% among films), against a bar of 10% and 69% for predicting no change", "least_change_taken_as_resolved": "17%"}}, "failed": {"Tauc gap, between like materials": "an error in a change of 29%, against a bar of 9% and 24% for predicting no change"}}, "atoms_in_the_cell": {"Ge": 32, "S": 39, "Te": 29}, "density_g_per_cm3": 4.059, "youngs_modulus_gpa": 21.653, "mean_coordination": 2.66, "mean_bond_length_angstrom": 2.416, "formation_energy_ev_per_atom": -0.142, "bulk_modulus_gpa": 15.232, "shear_modulus_gpa": 8.571, "failures": [], "structure_from_the_learned_potential": {"cubic_cell_side_angstrom": 14.367, "positions_angstrom": {"Ge": [[6.786, 6.162, 0.795], [1.588, 9.298, 12.211], [2.524, 4.678, 3.427], [4.122, 4.166, 7.674], [13.611, 0.123, 6.567], [12.548, 13.618, 1.033], [12.96, 0.83, 9.661], [8.682, 7.769, 11.365], [7.193, 2.783, 7.448], [3.724, 11.289, 11.047], [12.297, 2.985, 1.64], [7.026, 12.266, 11.674], [11.118, 8.176, 9.326], [13.32, 11.759, 12.539], [10.37, 8.547, 6.002], [10.641, 12.664, 10.347], [3.559, 13.216, 3.298], [4.833, 3.451, 0.481], [8.729, 8.927, 0.252], [3.324, 6.997, 6.18], [0.538, 6.088, 0.067], [9.864, 0.366, 7.167], [4.706, 7.415, 12.502], [2.473, 13.711, 5.504], [10.887, 7.135, 12.394], [4.389, 2.527, 5.875], [1.433, 12.163, 0.317], [7.699, 3.699, 12.606], [11.346, 0.305, 4.056], [14.348, 7.052, 3.197], [2.322, 10.147, 5.081], [8.765, 5.163, 9.357]], "S": [[10.686, 13.544, 2.288], [12.954, 1.256, 0.235], [8.923, 3.414, 10.728], [6.545, 2.66, 5.338], [1.875, 10.308, 10.207], [8.324, 5.608, 13.603], [9.21, 12.173, 12.002], [12.485, 2.158, 3.871], [8.101, 0.967, 8.35], [11.917, 9.208, 7.554], [6.256, 4.346, 1.965], [0.387, 4.936, 3.932], [8.113, 7.56, 1.942], [3.936, 9.134, 6.28], [9.345, 9.345, 9.918], [7.239, 6.57, 10.117], [3.315, 2.626, 3.923], [4.821, 7.1, 0.422], [1.241, 7.75, 1.515], [10.732, 6.061, 8.718], [14.159, 9.853, 13.425], [1.63, 11.845, 6.396], [0.923, 0.978, 5.419], [11.176, 0.376, 10.912], [11.663, 12.198, 13.912], [14.256, 12.646, 2.046], [7.392, 8.858, 12.814], [3.723, 6.459, 3.989], [12.508, 7.945, 11.035], [12.466, 13.132, 5.264], [14.073, 13.58, 8.556], [8.526, 4.511, 7.26], [8.558, 11.062, 0.937], [0.551, 13.259, 12.695], [5.016, 6.171, 7.357], [10.883, 8.641, 14.075], [12.461, 11.352, 10.536], [9.35, 0.67, 5.044], [5.608, 3.151, 8.999]], "Te": [[5.22, 0.875, 0.618], [6.091, 0.209, 10.984], [11.612, 4.741, 13.075], [1.038, 6.526, 7.322], [0.074, 8.827, 5.133], [4.182, 0.247, 7.206], [1.905, 6.727, 12.138], [2.514, 0.239, 1.362], [11.807, 6.933, 2.621], [3.481, 13.847, 11.543], [6.503, 11.884, 14.302], [6.076, 13.789, 3.503], [7.862, 8.656, 6.845], [0.099, 2.137, 11.313], [13.278, 4.525, 10.821], [1.821, 4.22, 8.757], [10.259, 10.403, 4.157], [8.447, 1.644, 14.061], [12.002, 2.097, 7.492], [7.47, 10.123, 4.512], [3.242, 10.702, 2.74], [3.797, 10.023, 13.365], [5.936, 10.68, 9.866], [2.294, 4.039, 0.875], [9.56, 2.932, 1.835], [6.249, 12.355, 5.89], [5.122, 4.035, 12.322], [11.102, 6.17, 5.135], [10.093, 12.263, 7.863]]}}, "structure_relaxed_by_dft": {"cubic_cell_side_angstrom": 14.384, "positions_angstrom": {"Ge": [[6.77, 6.131, 0.855], [1.622, 9.379, 12.306], [2.48, 4.643, 3.404], [4.044, 4.162, 7.613], [13.645, 0.104, 6.487], [12.502, 13.646, 0.978], [13.062, 0.85, 9.6], [8.759, 7.814, 11.573], [7.179, 2.862, 7.466], [3.704, 11.361, 11.036], [12.401, 3.02, 1.594], [6.936, 12.452, 11.508], [11.243, 8.109, 9.495], [13.279, 11.745, 12.563], [10.661, 8.726, 6.045], [10.66, 12.712, 10.353], [3.59, 13.178, 3.193], [4.745, 3.36, 0.505], [8.858, 8.878, 0.54], [3.266, 6.988, 6.139], [0.489, 6.163, 0.03], [9.933, 0.467, 7.146], [4.792, 7.543, 12.614], [2.481, 13.706, 5.374], [10.937, 7.053, 12.564], [4.39, 2.543, 5.807], [1.332, 12.093, 0.332], [7.567, 3.708, 12.611], [11.352, 0.358, 4.012], [14.31, 6.985, 3.259], [2.288, 10.134, 5.043], [8.727, 5.239, 9.438]], "S": [[10.633, 13.682, 2.226], [12.989, 1.249, 0.179], [8.755, 3.408, 10.717], [6.569, 2.689, 5.34], [1.828, 10.347, 10.277], [8.24, 5.601, 13.604], [9.122, 12.373, 11.971], [12.493, 2.216, 3.863], [8.133, 1.021, 8.316], [12.169, 9.118, 7.795], [6.203, 4.292, 1.965], [0.395, 4.898, 4.075], [8.178, 7.354, 2.086], [3.898, 9.119, 6.245], [9.492, 9.34, 10.075], [7.279, 6.697, 10.269], [3.353, 2.599, 3.829], [4.86, 7.186, 0.516], [1.194, 7.727, 1.595], [10.803, 5.963, 8.984], [14.131, 9.841, 13.468], [1.654, 11.864, 6.338], [0.899, 0.928, 5.239], [11.257, 0.416, 10.849], [11.585, 12.214, 13.891], [14.159, 12.627, 2.04], [7.568, 8.995, 13.059], [3.716, 6.41, 3.969], [12.607, 7.836, 11.249], [12.408, 13.15, 5.231], [14.106, 13.562, 8.475], [8.427, 4.667, 7.313], [8.768, 10.846, 1.508], [0.52, 13.217, 12.716], [4.942, 6.17, 7.347], [10.988, 8.491, 14.288], [12.459, 11.354, 10.537], [9.373, 0.75, 5.03], [5.528, 3.167, 8.968]], "Te": [[5.244, 0.702, 0.358], [5.996, 0.337, 10.701], [11.49, 4.558, 13.067], [0.966, 6.606, 7.277], [0.014, 8.856, 5.134], [4.155, 0.254, 7.102], [2.045, 6.8, 12.202], [2.561, 0.153, 1.202], [11.774, 6.676, 2.808], [3.406, 13.951, 11.325], [6.326, 12.169, 13.995], [6.123, 13.755, 3.322], [8.165, 8.903, 7.07], [0.232, 2.083, 11.301], [13.571, 4.575, 11.136], [1.689, 4.151, 8.588], [10.132, 10.171, 3.65], [8.458, 1.675, 14.075], [12.18, 2.15, 7.418], [7.483, 9.909, 4.575], [3.291, 10.642, 2.74], [3.833, 10.226, 13.438], [5.902, 10.708, 9.824], [2.138, 4.019, 0.869], [9.598, 3.087, 1.721], [6.369, 12.326, 5.706], [5.0, 4.132, 12.369], [11.214, 6.174, 5.439], [10.068, 12.349, 7.859]]}}, "run_times": ["melt and quench on a learned NEP in LAMMPS, and an anneal on PET-MAD-S 1.6, 6 runs (100 atoms): 2,361 to 2,422 s each on 4 vCPUs (AMD EPYC).", "r²SCAN+rVV10 relaxation in VASP, 6 runs (100 atoms): 671 to 2,235 s each on 16 vCPUs (AMD EPYC, Intel Xeon).", "r²SCAN response to a field in VASP, 3 runs (100 atoms): 1,436 to 2,419 s each on 16 vCPUs (Intel Xeon).", "r²SCAN+rVV10 force constants in VASP, 3 runs (100 atoms): 406 to 792 s each on 16 vCPUs (AMD EPYC, Intel Xeon).", "r²SCAN+rVV10 elastic constants in VASP, 6 runs (100 atoms): 695 to 1,333 s each on 16 vCPUs (AMD EPYC, Intel Xeon).", "HSE06 levels in VASP, 4 runs (100 atoms): 137 to 240 s each on 16 vCPUs (AMD EPYC, Intel Xeon).", "r²SCAN optical spectrum in VASP, 4 runs (100 atoms): 702 to 1,387 s each on 16 vCPUs (AMD EPYC).", "r²SCAN response to a field in VASP, with no result: 113 s on 16 vCPUs (Intel Xeon)."]}